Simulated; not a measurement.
{"formula": "La3GaO6", "space_group": "Cmc2_1", "property": "point defect", "of": {"defect": "La on Ga's site"}, "method": {"name": "HSE06 supercell at one k-point, with the atoms held where r²SCAN left them after a search in PBEsol, and corrected for its size", "program": "VASP 6.6.1, with our DFT code for the band gap and the permittivities, and pydefect 0.10.1 for the correction", "known_error": "This sort of defect wasn't checked systematically, but donors' levels deeper than 0.1 eV were 0.3 eV from measured ones on average, and anion vacancies' 0.5 eV; it binds localised holes less deeply than our study in r²SCAN, by up to 2 eV in the widest gaps."}, "notes": ["Charges from +2 to −4 were calculated, in a supercell of 60 atoms whose images lie 9.5 Å apart. There, at one mean-value k-point, away from Γ, VASP relaxed 24 defect structures with PBEsol, and then, with r²SCAN, the best at each charge that the defect held. A relaxation stops, often at its first step in the second functional, once it is predicted to gain under 4 meV more in the first or 8 meV in the second, and that gain is counted. One that runs out of steps may have up to 50 meV left. The size correction (after Kumagai and Oba) uses a static permittivity of 16.4 to 18.5 by axis.", "The remaining notes are on the crystal's structure and ground state.", "The gap in r²SCAN is typically 20 to 30% too narrow, by our tests."], "structure": {"cell": {"a": 9.404, "b": 11.829, "c": 5.684}, "sites": [["La", "4a", 0, 0.1053, 0], ["La", "8b", 0.1937, 0.3929, 0.0375], ["Ga", "4a", 0, 0.3085, 0.5752], ["O", "4a", 0, 0.286, 0.2537], ["O", "4a", 0, 0.4547, 0.6992], ["O", "8b", 0.1516, 0.2402, 0.7365], ["O", "8b", 0.159, 0.0114, 0.2719]], "relaxed_in": "r²SCAN", "starting_structure": "a calculated one from the Materials Project"}, "values": {"host_band_gap_eV": 5.48, "stable_charges": [1, 0, -2, -4], "transition_levels": [{"charges": "+1/0", "above_valence_band_eV": 0.8, "below_conduction_band_eV": 4.68}, {"charges": "0/-2", "above_valence_band_eV": 4.6, "below_conduction_band_eV": 0.88}, {"charges": "-2/-4", "above_valence_band_eV": 4.73, "below_conduction_band_eV": 0.75}]}, "ground_state": {"method": "r²SCAN", "program": "our DFT code", "energy_above_hull_meV_per_atom": 0, "magnetic_order": "none"}, "notes_on_the_results": {"notes": ["VASP then ran HSE06 on seven of the defect's structures and on the perfect cell, with the atoms held. Those are the states that were stable in r²SCAN or might become so, with any other spin that lay lowest in PBEsol but that neither of the two could hold, and the hybrid hasn't tested any other charge. The valence-band top is the perfect cell's highest level, moved by r²SCAN's step from its k-point to the true top, and the gap of 5.5 eV is HSE06's by our DFT code.", "As the Fermi level rises through the gap, the defect's charge goes from +1 to 0, then −2, then −4. (+1/0) lies 0.80 eV above the valence-band top and 4.68 eV below the conduction-band bottom. (0/−2) lies 4.60 eV above the valence-band top and 0.88 eV below the conduction-band bottom. It takes more than one electron at once (negative U), and there the charge −1 lies 0.55 eV higher. (−2/−4) lies 4.73 eV above the valence-band top and 0.75 eV below the conduction-band bottom. It takes more than one electron at once (negative U), and there the charge −3 lies 0.43 eV higher.", "Counting from the valence-band top, the study from r²SCAN's energies, in the same gap, has (+1/0) at 1.11 eV; (0/−2) at 4.51 eV; (−2/−4) at 4.61 eV. That study's energy at a charge of +1 isn't plain r²SCAN's, whose self-interaction tends to spread a carrier. The trapped hole's energy is taken from its orbital, as calculated in the same structure without that carrier.", "At a charge of 0, it has 4 O at 2.22 to 2.26 Å, where Ga had 4 O at 1.85 to 1.88 Å, and lies 0.3 Å off the site. At a charge of +1, with one unpaired electron and 87% of the atoms' spin on two O, it has 4 O at 2.21 to 2.27 Å, where Ga had 4 O at 1.85 to 1.88 Å, and lies 0.3 Å off the site. At a charge of −2, it has 5 O at 2.27 to 2.43 Å, where Ga had 4 O at 1.85 to 1.88 Å, and lies 0.3 Å off the site, and one O atom has moved 0.9 Å towards the defect's site. At a charge of −4, it has 6 O at 2.29 to 2.44 Å, where Ga had 4 O at 1.85 to 1.88 Å, and lies 0.4 Å off the site, and one O atom has moved 1.2 Å towards the defect's site.", "With self-interaction taken out, the study in r²SCAN traps a hole 1.11 eV from the valence-band top, at a charge of +1. Methods can differ by half an eV or more on such a carrier, even on one structure.", "At a charge of −4 at least one starting structure didn't settle, or rearranged the whole cell, and is left out. Where La has a partly filled d or f shell, its levels are less sure, since its structures and spins come from semilocal functionals, and a hybrid too can misplace such a shell. Much of the conduction-band bottom lies on La, whose 4f levels r²SCAN misplaces, so the defect's levels are less sure than usual.", "An electron that might trap itself beside it wasn't sought. This La has its usual valence at a charge of 0, so at −2 and −4 the last electrons may be trapped on the host's atoms beside it. Only the nearest neighbours are listed, so longer bonds may be left out.", "In the study in r²SCAN, but for the move of the conduction-band bottom to HSE06's, the last electron at a charge of −2 and −4 is bound hardly more deeply, if at all, than one that traps itself in the perfect crystal, which gains 0.50 eV with its self-interaction avoided. So it may belong or pass to the host, and those charges may not be stable. HSE06 often makes so wide a gap too narrow, by a few tenths of an eV or, in the widest, by over 2 eV, so levels may lie further from one edge or both than is given, and one just inside the true gap may be missed."]}, "run_times": {"this_property": ["Our DFT code, r²SCAN single point (20 atoms, 32 k-points): 17 s on 4 vCPUs (AMD EPYC).", "Our DFT code, HSE06 single point with band energies (20 atoms, 16 k-points, bands at 1 k-point): 1.8 min on 16 vCPUs (AMD EPYC).", "Our DFT code, r²SCAN single point with band energies (20 atoms, 54 k-points, bands at 4 k-points): 24 s on 4 vCPUs (AMD EPYC).", "Our DFT code, r²SCAN DFPT Γ-point phonons, permittivity and Born charges with their ground state (20 atoms, 32 k-points, further k-points of its own for the field's response): 55 s on 16 vCPUs (AMD EPYC).", "pydefect, finite-size charge corrections, 39 runs: 2 to 6 s each on 4 vCPUs, summing to 89 s.", "Its runs, timed or not, include those on the perfect crystal, and the semilocal search for the defect's structures."]}}